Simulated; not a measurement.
{"formula": "Np2O2BrCl", "space_group": "P4mm", "property": "effective masses", "method": {"name": "r²SCAN without spin–orbit coupling or phonons, as the bare bands' conductivity masses, averaged over each edge's carriers at 300 K", "program": "The DFT code and BoltzTraP2 26.3.1"}, "notes": ["A carrier's mass is the harmonic mean over directions.", "The distance to the next band is the least at one k-point, among the states within 0.1 eV of the edge.", "A density-of-states mass is that of one band with both spins which would hold as many carriers.", "The moments are held in their order, which a real crystal may have lost at 300 K. Another order, even of nearly the same energy, can halve or double a heavy mass.", "Values are capped at 50 mₑ. A heavier mass is only rough, and the interpolation's noise can make it far too light.", "In reality an actinide's 5f bands are much changed by spin–orbit coupling and by correlation, which are left out, so the figures for any edge that is made of them are only a rough guide.", "The remaining notes are on the crystal's structure and ground state.", "A partly filled 5f shell has several states in r²SCAN, and a calculation can end in one that is up to 0.1 eV per atom above the lowest, with another gap and another ranking of the magnetic orders.", "The ground state's moments on neptunium are the spins alone, without the orbital moments that spin–orbit coupling brings. The real moments on neptunium, and their order, may be quite different, or they may vanish.", "r²SCAN puts the filled 5f levels of neptunium too high and the empty ones too low, so the real gap may be much wider than r²SCAN's, as it was by 1.5 to 2 eV in our tests of three dioxides.", "r²SCAN can choose the wrong magnetic order, or give one to a crystal that really has none."], "caution": "Some of these results are doubtful; see the notes after them.", "structure": {"cell": {"a": 4.029, "c": 7.241}, "sites": [["Np", "1a", 0, 0, 0], ["Np", "1b", 0.5, 0.5, 0.339], ["O", "2c", 0.5, 0, 0.1715], ["Br", "1a", 0, 0, 0.5447], ["Cl", "1b", 0.5, 0.5, 0.8224]], "relaxed_in": "r²SCAN", "starting_structure": "a calculated one from the Open Quantum Materials Database"}, "values": {"electron_mass_mₑ": 1.4, "electron_masses_by_direction_mₑ": {"in the ab plane": 1.2, "along c": 2.4}, "electron_density_of_states_mass_mₑ": 0.86, "effective_density_of_conduction_states_at_300_K_per_cm3": 2e+19, "conduction_bottom_at": "Γ", "distance_to_the_next_conduction_band_of_its_spin_eV": 0.35, "distance_to_the_conduction_bottom_of_the_other_spin_eV": 0.34, "hole_mass_mₑ": 6.4, "hole_masses_by_direction_mₑ": {"in the ab plane": 4.3, "along c": "over 50"}, "hole_density_of_states_mass_mₑ": 7.2, "effective_density_of_valence_states_at_300_K_per_cm3": 4.9e+20, "valence_top_at": "A", "distance_to_the_next_valence_band_of_its_spin_eV": 0.0, "distance_to_the_valence_top_of_the_other_spin_eV": "over 3"}, "ground_state": {"method": "r²SCAN", "program": "dft", "energy_above_hull_meV_per_atom": 0, "magnetic_order": "ferromagnetic", "kind_of_order_is_decided_in_this_method": false}, "notes_on_the_results": {"notes": ["Holes, whose edge lies at A: 4.30 mₑ in the ab plane and 960 along c, with a harmonic mean of 6.43. Their density-of-states mass, that of one band with both spins which would hold as many carriers as all their valleys do, is 7.23 mₑ. At the edge's own wavevector, the next band of its spin lies 0.01 eV lower. Among the states within 0.1 eV of the edge, that vertical distance falls to zero. The other spin's edge lies about 3.37 eV lower.", "The gap of these bands, 0.97 eV, is well under HSE06's, 2.37, so their edges may be other states than the real ones, or have other shapes.", "The remaining notes are on the crystal's structure and ground state.", "The magnetic order is undecided, since an order that lay near or below parallel spins in rougher runs has no final run on this structure.", "The gap depends on the magnetic order: on the k-points of the final runs in r²SCAN, an order with opposed spins at +3.9 meV per Np has a gap about 0.3 eV wider than the given order's.", "A distortion to a lower symmetry strains the crystal by up to 0.2% and shifts atoms by up to 0.03 Å, which is averaged out in the structure that is given."], "on_the_method": {"known_error": "We have no test on magnets or on bands as narrow as its holes', whose masses depend strongly on the functional, and whose real carriers often hop as small polarons."}}, "run_times": {"this_property": ["r²SCAN single point with band energies, 5 runs (6 atoms, 336 k-points, spin-polarised): from 59 s (bands at 126 k-points) to 98 s (bands at 108 k-points) on 16 vCPUs (Intel Xeon), summing to 6.8 min.", "BoltzTraP2, band interpolation and Boltzmann transport (6 atoms, 8 bands, 492 irreducible k-points): 14 s on 4 vCPUs (AMD EPYC).", "Together these used 1.8 vCPU-hours."]}}